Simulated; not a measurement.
{"formula": "Ta2O5", "space_group": "C2/c", "property": "point defect", "of": {"defect": "As on Ta's site"}, "method": {"name": "DD-RSH-CAM supercell at one k-point, with the atoms relaxed from where r²SCAN left them after a search in PBEsol, and corrected for its size, with r²SCAN's changes of energy in a larger supercell of 168 atoms", "program": "VASP 6.6.1, with our DFT code for the band gap and the permittivities, and pydefect 0.10.1 for the correction", "known_error": "This sort of defect wasn't checked systematically, but donors' levels deeper than 0.1 eV were 0.4 eV from measured ones on average, and anion vacancies' 0.2 eV; those tests had no larger supercell and no relaxation in the hybrid. This method failed a later check on impurities of many sorts, though it would have passed without the cases in Ge. It missed 6 of 24 measured levels, and we allowed at most a fifth. With each missed one put at a band edge, it was off by 19% of the gap on average, and a guess of mid-gap by 28%. That leaves out 82 more, which it hadn't settled or hadn't been run for. Of the 17 in hosts other than Ge it missed 3, and was off by 14%, against that guess's 25%."}, "notes": ["Charges from +2 to −2 were calculated, in a supercell of 70 atoms whose images lie 9.7 Å apart. There, at one mean-value k-point, away from Γ, VASP relaxed 46 defect structures with PBEsol, and then, with r²SCAN, the best at each charge that the defect held. A relaxation stops, often at its first step in the second functional, once it is predicted to gain under 4 meV more in the first or 8 meV in the second, and that gain is counted. One that runs out of steps may have up to 50 meV left. The size correction (after Kumagai and Oba) uses a static permittivity of 20 to 47 by axis.", "VASP then relaxed the perfect cell and six of the defect's structures in DD-RSH-CAM, on the same lattice. The perfect cell's atoms moved by up to 0.07 Å, which gained 0.40 eV, and the defect's structures were given the same moves beforehand. The valence-band top is the perfect cell's highest level, moved by r²SCAN's step from its k-point to the true top. The gap of 5.71 eV is DD-RSH-CAM's by our DFT code on r²SCAN's structure, plus the 0.03 eV by which relaxing widened it at the cell's k-point. These values leave out spin–orbit coupling, which narrows the ground state's gap by 0.04 eV. DD-RSH-CAM's share of exact exchange falls from 100% at short range to 20% at long range, which is the inverse of the crystal's electronic permittivity, and is half way between at 0.3 Å. Where a band edge is made of d levels whose shell isn't full, DD-RSH-CAM's gap can be far too wide: by 1 to 3 eV in the monoxides from MnO to NiO (Liu et al., 2020, J. Phys.: Condens. Matter 32, 015502). In our tests it is 0.7 eV too wide in TiO₂, whose shell is empty, and in LiCoO₂, whose cobalt has no moment, it is 6.5 eV where HSE06 gives 4.2.", "An electron that might trap itself beside it wasn't sought. This As has no valence electron left to give once the defect's charge is 0, so at +2 the further holes are on the host's atoms. Only the nearest neighbours are listed, so longer bonds may be left out.", "The remaining notes are on the crystal's structure and ground state.", "In a wide-gap oxide of Ti, V, Nb, Ta, Mo or W, the gap in r²SCAN is typically 0 to 15% below the measured edge of absorption, by our tests."], "caution": "Some of these results are doubtful; see the notes after them.", "values": {"host_band_gap_eV": 5.71, "stable_charges": [2, 1, 0, -2], "transition_levels": [{"charges": "+2/+1", "above_valence_band_eV": 1.08, "below_conduction_band_eV": 4.62}, {"charges": "+1/0", "above_valence_band_eV": 1.89, "below_conduction_band_eV": 3.82}, {"charges": "0/-2", "above_valence_band_eV": 3.65, "below_conduction_band_eV": 2.05}]}, "structure": {"cell": {"a": 12.82, "b": 4.867, "c": 5.534, "beta": 103.83}, "sites": [["Ta", "8f", 0.1403, 0.2463, 0.2653], ["O", "4e", 0, 0.1032, 0.25], ["O", "8f", 0.1103, 0.4452, 0.975], ["O", "8f", 0.2049, 0.0707, 0.6276]], "relaxed_in": "r²SCAN", "starting_structure": "a calculated one from the Open Quantum Materials Database"}, "ground_state": {"method": "r²SCAN", "program": "our DFT code", "energy_above_hull_meV_per_atom": 0, "magnetic_order": "none"}, "notes_on_the_results": {"notes": ["With r²SCAN, VASP also relaxed the states that are stable or nearly so in a larger supercell, of 168 atoms whose images lie 12.8 Å apart, and corrected them likewise. That changed their energies by +0.17 eV at +2, −0.02 eV at +1, 0.00 eV at 0, +0.03 eV at −1 and +0.08 eV at −2. DD-RSH-CAM wasn't run in that cell, and its energies at those charges are given the same changes.", "As the Fermi level rises through the gap, the defect's charge goes from +2 to +1, then 0, then −2. (+2/+1) lies 1.08 eV above the valence-band top and 4.62 eV below the conduction-band bottom. (+1/0) lies 1.89 eV above the valence-band top and 3.82 eV below the conduction-band bottom. (0/−2) lies 3.65 eV above the valence-band top and 2.05 eV below the conduction-band bottom. It takes more than one electron at once (negative U), and there the charge −1 lies 0.49 eV higher.", "Counting from the valence-band top, the study from r²SCAN's energies, in HSE06's gap of 4.7 eV, has (+2/+1) unsettled at 0.32 eV; (+1/0) at 0.84 eV; (0/−2) at 3.04 eV. That puts (+1/0) 3.85 eV and (0/−2) 1.66 eV below HSE06's conduction-band bottom. That study's energy at a charge of +1 isn't plain r²SCAN's, whose self-interaction tends to spread a carrier. The trapped hole's energy is taken from its orbital, as calculated in the same structure without that carrier.", "At a charge of 0, it has 6 O at 1.74 to 1.92 Å, where Ta had 6 O at 1.82 to 2.15 Å. At a charge of +1, with one unpaired electron and 83% of the atoms' spin on one O, it has 6 O at 1.79 to 1.92 Å, where Ta had 6 O at 1.82 to 2.15 Å. At a charge of −2, it has 3 O at 1.74 to 1.85 Å, where Ta had 6 O at 1.82 to 2.15 Å (of which 3 O are now 2.54 to 2.60 Å away), and lies 0.3 Å off the site. At a charge of +2, it has 6 O at 1.70 to 2.16 Å, where Ta had 6 O at 1.82 to 2.15 Å, and one O atom has moved 0.8 Å off its site, and two O have formed a bond of 1.46 Å.", "The defect's own relaxation in DD-RSH-CAM gained 0.13 eV at +2, 0.56 eV at +1, 0.03 eV at 0, 0.19 eV at −1 and 0.07 eV at −2. With self-interaction taken out, the study in r²SCAN traps a hole 0.84 eV from the valence-band top, at a charge of +1. Methods can differ by half an eV or more on such a carrier, even on one structure.", "The following capture's numbers are only for information, and aren't settled, since one of its two states isn't counted as stable. At a charge of −2 the defect can capture a hole from the valence-band top, which frees 3.16 eV. The atoms then move, by 2.4 amu^½ Å in mass-weighted distance, and give 1.12 eV to phonons, so the emission peaks at 2.04 eV. Of that relaxation, 0.27 eV is the correction for the cell's size, mostly for the ions' polarisation beyond it. The motion and its forces are only those within the cell. By the forces that set off that motion, the phonons' mean energy is 83 meV, and so the Huang–Rhys factor is 13. That makes the band 0.72 eV wide at half its height in the cold, and 0.75 eV at 300 K. The two states' parabolas cross 0.93 eV up, which is the classical barrier to capture without light. Any error in DD-RSH-CAM's gap passes into these energies. This capture is at the level (−1/−2), 3.16 eV above the valence-band top and 2.54 eV below the conduction-band bottom. That isn't among the levels above, since the state at a charge of −1 misses being stable by 0.49 eV where it comes nearest. In that state, with one unpaired electron and 39% of the atoms' spin on one As, it has 4 O at 1.69 to 2.32 Å, where Ta had 6 O at 1.82 to 2.15 Å (of which 2 O are now 2.43 to 2.51 Å away), and lies 0.3 Å off the site.", "In the study in r²SCAN, the last hole at a charge of +2 is bound hardly more deeply, if at all, than one that traps itself in the perfect crystal, which gains 0.51 eV with its self-interaction avoided. So it may belong or pass to the host, and that charge may not be stable.", "The functionals r²SCAN, HSE06 and DD-RSH-CAM agree that this defect can turn positive (a donor level) or negative (an acceptor level), and that it is stable at a charge of +2, +1, 0 and −2. A level counts here however deep it is, and needn't dope the crystal. Of the levels that can be compared, (+1/0) differs most: r²SCAN, HSE06 and DD-RSH-CAM put it 18%, 18% and 33% of the way up their gaps, and differ by 15% of the gap. Levels that aren't settled in r²SCAN are left out of this comparison, and the functionals may differ more on those. These results aren't independent: each hybrid starts from r²SCAN's structures and spins and tries no other charge, and r²SCAN takes HSE06's band edges.", "Across a series of dopants on Ta's site in this crystal, r²SCAN, HSE06 and DD-RSH-CAM mostly agree on the trend of the levels that all three give as values. Among 12 dopants, 37 pairs of those levels have the same charges and lie at least 5% of the gap apart in some functional, and all three put 31 of these pairs in the same order. That leaves out any level that one of them doesn't settle, on which they may agree less. On whether a dopant can turn positive, negative, both or neither anywhere in the gap, they agree for 11 of the 12 whose stable charges all three give."]}, "run_times": {"this_property": ["Our DFT code, r²SCAN DFPT permittivity and Born charges with their ground state (14 atoms, 60 k-points, further k-points of its own for the field's response): 9 s on 16 vCPUs (Intel Xeon).", "Our DFT code, RPA@r²SCAN dielectric matrix at one q-point with its ground state (14 atoms, 6 k-points, 699 empty bands, 150 eV screening cutoff): 12 s on 16 vCPUs (AMD EPYC).", "Our DFT code, DD-RSH-CAM single point (14 atoms, 36 k-points): 28 s on 16 vCPUs (AMD EPYC).", "Our DFT code, DD-RSH-CAM's screened stand-in single point with band energies (14 atoms, 36 k-points, bands at 7 k-points): 66 s on 16 vCPUs (AMD EPYC).", "Our DFT code, r²SCAN single point (14 atoms, 60 k-points): 4 s on 4 vCPUs (AMD EPYC).", "Our DFT code, HSE06 single point with band energies (14 atoms, 36 k-points, bands at 7 k-points): 61 s on 16 vCPUs (AMD EPYC).", "Our DFT code, r²SCAN single point with band energies (14 atoms, 120 k-points, bands at 4 k-points): 8 s on 4 vCPUs (AMD EPYC).", "Our DFT code, r²SCAN DFPT Γ-point phonons, permittivity and Born charges with their ground state (14 atoms, 60 k-points, further k-points of its own for the field's response): 23 s on 16 vCPUs (AMD EPYC).", "pydefect, finite-size charge corrections, 66 runs: 1 to 4 s each on 4 vCPUs (AMD EPYC), summing to 1.9 min.", "Its runs, timed or not, include those on the perfect crystal, and the semilocal search for the defect's structures."]}}